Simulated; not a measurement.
{"formula": "Cs4CaSn3Se9", "space_group": "R3", "property": "Mössbauer parameters", "of": {"nucleus": "119Sn"}, "method": {"name": "r²SCAN+rVV10", "program": "dft", "known_error": "In our tests its isomer shifts missed 27 measured ones by 0.12 mm/s on average, and its splittings were typically a quarter off, and too large for tin(II)."}, "notes": ["The parameters are for atoms at rest. Velocities are for the γ ray of 23.87 keV. The splitting has the sign of eQVzz, for the excited level's tabulated quadrupole moment Q of −132 mb (Stone, IAEA, INDC(NDS)-0833, 2021).", "The isomer shift is against CaSnO₃ or SnO₂, from the density at the nucleus by a straight line that is fitted to the measured shifts of 27 sites. How well it ranks similar crystals hasn't been tested.", "Spin–orbit coupling is left out, which can move the gradients at and beside Sn. In our tests it moved some heavy elements' by next to nothing, and Bi's in Bi₂Se₃ by over half.", "Where the asymmetry is near 1, the signs and Vzz's axis say little.", "The remaining notes are on the crystal's structure and ground state.", "The gap in r²SCAN+rVV10 is typically 20 to 30% too narrow, by our tests."], "structure": {"cell": {"a": 14.34, "c": 9.689}, "sites": [["Cs", "3a", 0, 0, 0], ["Cs", "9b", 0.0017, 0.4388, 0.3158], ["Ca", "3a", 0, 0, 0.4648], ["Sn", "9b", 0.0172, 0.5752, 0.9151], ["Se", "9b", 0.0333, 0.5956, 0.6513], ["Se", "9b", 0.0311, 0.1876, 0.2983], ["Se", "9b", 0.1694, 0.1162, 0.6784]], "relaxed_in": "r²SCAN+rVV10", "starting_structure": "a guess, made by putting other elements into another crystal's structure, and relaxing or resizing it with learned potentials"}, "values": {"sites": {"Sn": {"isomer_shift_mm_per_s": 1.55, "quadrupole_splitting_mm_per_s": -0.92, "Vzz_1e21_V_per_m2": 9.86, "asymmetry": 0.9, "Vzz_axis": "at 82° to its shortest bond (to Se)"}}}, "ground_state": {"method": "r²SCAN+rVV10", "program": "dft", "energy_above_hull_meV_per_atom": 0, "magnetic_order": "none"}, "notes_on_the_results": {"notes": ["By Löwdin's projections, Sn's valence shell holds 1.24 s and 2.08 p electrons, of which the p orbital along the axis of Vzz holds 0.67 electrons, and the two across it 0.70 each on average. These counts move charge from anions to cations, so they compare only between sites with like neighbours, and to about 0.03 electron. In our tests an imbalance of under 0.2 electron followed the gradient poorly. In a few test crystals an s electron was worth about +3.6 mm/s of shift, and a p electron −0.4."]}, "run_times": {"this_property": ["r²SCAN+rVV10 single point with electric field gradients (17 atoms, 80 k-points): 24 s on 16 vCPUs (Intel Xeon).", "r²SCAN+rVV10 single point (17 atoms, 80 k-points): 69 s on 16 vCPUs (Intel Xeon).", "Together these used 25 vCPU-minutes."]}}